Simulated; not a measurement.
{"formula": "Ba2V2O7", "space_group": "P-1", "property": "surface energy and band edges", "of": {"face": "(1 0 0)", "termination": "half a plane of O, with O at 0.40 Å beneath it as cut"}, "method": {"name": "r²SCAN on a slab, with HSE06 for the band edges that are marked so", "program": "dft", "known_error": "In our tests on ten faces, ionisation energies were on average 0.4 eV off in HSE06 and 0.8 in r²SCAN, and up to 1.1 and 1.7 too low (MgO), and seven faces' affinities 0.3 and 0.4 eV off on average, and up to 0.9 and 1.2; the surface energy is untested."}, "notes": ["The band edges are the crystal's own, and leave out the face's states in the gap.", "The cut leaves half of one plane on each side, and a face that ends in a whole plane can have very different values.", "The cut breaks 16.3 Ba–O (2.70 to 3.36 Å) bonds per nm², for the two new faces together.", "The slab is bare and stoichiometric. A learned potential (PET-OMat) chose its cut and starting positions, from which r²SCAN relaxed it, with its middle held. A reconstruction may have been missed.", "The remaining notes are on the crystal's structure and ground state.", "In our tests on thirteen oxides of pentavalent V, the gap in r²SCAN was from 13% narrower than the measured one to 30% wider, and more often wider."], "caution": "The crystal's structure or ground state is in some doubt; see the notes after the results.", "structure": {"cell": {"a": 7.336, "b": 7.344, "c": 13.572, "alpha": 80.76, "beta": 87.63, "gamma": 89.63}, "sites": [["Ba", "2i", 0.0862, 0.3308, 0.1575], ["Ba", "2i", 0.2289, 0.741, 0.3449], ["Ba", "2i", 0.3304, 0.2844, 0.8581], ["Ba", "2i", 0.3605, 0.8702, 0.6417], ["V", "2i", 0.1575, 0.8092, 0.0841], ["V", "2i", 0.1719, 0.1961, 0.4134], ["V", "2i", 0.2301, 0.401, 0.6035], ["V", "2i", 0.4331, 0.8027, 0.8943], ["O", "2i", 0.0049, 0.3233, 0.9541], ["O", "2i", 0.0076, 0.1195, 0.3478], ["O", "2i", 0.0563, 0.9516, 0.1535], ["O", "2i", 0.091, 0.2854, 0.5248], ["O", "2i", 0.0937, 0.4421, 0.7008], ["O", "2i", 0.2911, 0.6627, 0.1585], ["O", "2i", 0.2951, 0.3525, 0.3357], ["O", "2i", 0.2977, 0.9229, 0.9782], ["O", "2i", 0.2992, 0.6676, 0.8362], ["O", "2i", 0.3145, 0.0166, 0.4474], ["O", "2i", 0.3133, 0.5977, 0.5392], ["O", "2i", 0.3974, 0.2601, 0.6536], ["O", "2i", 0.3973, 0.3172, 0.0476], ["O", "2i", 0.4801, 0.033, 0.1957]], "relaxed_in": "r²SCAN", "starting_structure": "a calculated one from the Materials Project", "slab": {"atoms": 132, "thickness_A": 22.0, "surface_cell": {"a": 7.34, "b": 13.57, "gamma": 80.8}}}, "values": {"surface_energy_J_per_m2": 0.46, "ionisation_energy_eV": 7.36, "electron_affinity_eV": 3.44, "ionisation_energy_hse06_eV": 8.12, "electron_affinity_hse06_eV": 2.97, "gap_at_face_eV": 3.43, "filled_surface_states_above_valence_top_eV": 0.49, "tensile_surface_stress_averaged_over_directions_N_per_m": 0.3, "outer_atoms_move_out_from_slab_middle_A": {"O": -0.08}}, "ground_state": {"method": "r²SCAN", "program": "dft", "energy_above_hull_meV_per_atom": 0, "magnetic_order": "none"}, "notes_on_the_results": {"notes": ["The remaining notes are on the crystal's structure and ground state.", "Learned potentials relaxed some other structures of this formula and put them higher, and DFT didn't calculate them, so one may still be lower."]}, "run_times": {"this_property": ["The learned potential PET-OMat, first guess at the structure, which DFT may not use (44 atoms): 12 s on 4 vCPUs (Intel Xeon).", "The learned potential PET-OMat, screening and relaxations of candidate slabs, 4 runs: from 4.8 min (at most 128 atoms, 1 face) to 17 min (at most 128 atoms, 10 faces) on 16 vCPUs (AMD EPYC), summing to 41 min.", "r²SCAN relaxation in a fixed cell, 8 runs (cell with vacuum): from 24 s (44 atoms, 9 k-points, 5 steps) to 2.0 min (132 atoms, 6 k-points, 7 steps) on 16 vCPUs (AMD EPYC), summing to 11 min.", "r²SCAN single point, 16 runs: from 11 s (44 atoms, 18 k-points) to 71 s (132 atoms, 6 k-points, cell with vacuum) on 16 vCPUs, summing to 9.8 min.", "r²SCAN single point with band energies, 6 runs: from 9 s (44 atoms, 12 k-points, bands at 1 k-point) to 2.7 min (132 atoms, 6 k-points, bands at 17 k-points, cell with vacuum) on 16 vCPUs (AMD EPYC), summing to 9.8 min.", "HSE06 single point with band energies (44 atoms, 8 k-points, bands at 4 k-points): 48 s on 32 vCPUs (AMD EPYC).", "HSE06 single point, 3 runs (88 atoms, 2 k-points, cell with vacuum): 30 to 31 min each on 32 vCPUs (AMD EPYC), summing to 91 min.", "HSE06 single point (44 atoms, 4 k-points, cell with vacuum): 9.6 min on 16 vCPUs (AMD EPYC).", "Together these used 70 vCPU-hours.", "These runs were for 4 cuts of its faces together."]}}